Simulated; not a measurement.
{"formula": "SrSb3Se6", "space_group": "P2_1/m", "property": "orbital make-up of the electronic states", "method": {"name": "r²SCAN+rVV10, with Löwdin's projections of the states", "program": "our DFT code", "known_error": "In our tests on 61 crystals, our DFT code and VASP agreed within 0.05 eV on a centre and 1 point on a share nine times in ten, but another choice of orbitals often changes a share by 10 to 60% of itself, and typically moves a centre by 0.1 eV, or by 0.3 for an early metal's d and 0.7 for a metal's p."}, "notes": ["Our DFT code projects the states on free atoms' orbitals, made orthogonal by Löwdin's method, and our own script averages over energy, so counts and shares are approximate.", "A shell's centre is the mean energy of the middle 80% of its filled states, over all its element's atoms, and its marks are the means around their 10% and 90% points. Its count includes its share of the bonds, so a formally empty shell has one too.", "Energies are from the Fermi level, and states are counted down to −17 eV. A shell may have gaps between its marks, so its centre is a mean and needn't be a level. Weight in a distant band can pull a mark far out, and the centre too.", "Densities of states are of both spins, and are converged to about 5%, except beside narrow peaks and in dips. Those at the Fermi level are averaged over about 0.1 eV, so beside a steep edge they take in its tail.", "The rest of the states lies in shells that aren't named, such as most elements' outer s, or in no orbital, as between the atoms. Most metals' empty p shells aren't projected on, so their neighbours' counts and shares take in part of that weight.", "The empty d shell of Sr is projected on for the shares, and not for the counts.", "The d shell of Sr is wide enough to take in part of the neighbours' states, so its weight at the Fermi level can be too high.", "These states are calculated without spin–orbit coupling, which would split Sb 5p and Se 4p."], "values": {"filled_shells": {"Sb 5s": {"electrons_per_atom": 1.9, "centre_eV": -8.59, "lower_mark_eV": -13.2, "upper_mark_eV": -1.3}, "Sb 5p": {"electrons_per_atom": 2.5, "centre_eV": null, "lower_mark_eV": null, "upper_mark_eV": -2.0}, "Se 4p": {"electrons_per_atom": 4.6, "centre_eV": -2.48, "lower_mark_eV": -5.4, "upper_mark_eV": -0.8}}, "states_at_the_fermi_level_per_eV_per_atom": 0.3, "mean_states_per_eV_per_atom_in_ranges_from_the_fermi_level": {"−1.5 to 0 eV": 0.65, "−0.3 to 0 eV": 0.35, "0 to 0.3 eV": 0.3, "0 to 1.5 eV": 0.07}, "shares_at_the_fermi_level_percent": {"Se 4p": 71, "Sb 5s": 17, "Sb 5p": 6, "Sr 4d": 3, "the rest": 3}, "states_at_the_fermi_level_per_eV_per_atom_of_its_element": {"Sr 4d": 0.084, "Sb 5s": 0.17, "Sb 5p": 0.063, "Se 4p": 0.36}}, "structure": {"cell": {"a": 12.356, "b": 3.996, "c": 12.368, "beta": 113.33}, "sites": [["Sr", "2e", 0.2119, 0.25, 0.0497], ["Sb", "2e", 0.346, 0.25, 0.4644], ["Sb", "2e", 0.6147, 0.25, 0.1509], ["Sb", "2e", 0.9509, 0.25, 0.7181], ["Se", "2e", 0.1327, 0.25, 0.465], ["Se", "2e", 0.2242, 0.25, 0.7878], ["Se", "2e", 0.5657, 0.25, 0.3731], ["Se", "2e", 0.5861, 0.25, 0.9257], ["Se", "2e", 0.7444, 0.25, 0.7325], ["Se", "2e", 0.9851, 0.25, 0.1073]], "relaxed_in": "r²SCAN+rVV10", "starting_structure": "a calculated one from the Alexandria database"}, "ground_state": {"method": "r²SCAN+rVV10", "program": "our DFT code", "energy_above_hull_meV_per_atom": 55, "magnetic_order": "none"}, "notes_on_the_results": {"notes": ["Part of Sb 5p lies far down, among the s bands, which pull its lower mark down to −11.5 eV, and can pull its centre too, which comes out at −4.38 eV, so neither is given as a value.", "Within 1.5 eV of the Fermi level the density of states, per eV and atom and averaged over about 0.1 eV, is highest (1.13) at −1.30 eV. Unaveraged, it is under 0.002, as in a gap or a very light band, from about +0.38 to +1.38 eV."]}, "run_times": {"this_property": ["Our DFT code, r²SCAN+rVV10 single point with density of states, 2 runs (20 atoms, 81 k-points, 612-point k-mesh for the density of states): 2.1 min each on 16 vCPUs (AMD EPYC).", "Of these, the runs added for the analysis of the shells (methods run: r²SCAN+rVV10) used 33 vCPU-minutes.", "Of these, the runs added for the analysis of the Fermi level (methods run: r²SCAN+rVV10) used 34 vCPU-minutes.", "A calculation may also rest on runs that weren't added for it."]}}